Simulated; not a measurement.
{"fragment": "P2", "formula": "P2", "face": "PtSi(011)", "about": "Part of a survey of atoms and small clusters of C, B, Si and P, some with N or O, which a precursor or co-reactant might leave in the thermal atomic layer deposition of PtSi on itself. The slab was cut from the crystal at rev-vdW-DF2's lattice (a = 5.657, b = 3.626, c = 5.967 Å), and is 8.2 Å thick, with its lowest 50% of atoms held and Si outermost. In rev-vdW-DF2 it had the lowest surface energy of 37 endings of 9 low-index faces that aren't polar, each in its smallest cell, at chemical potentials midway between those of the film's equilibria with its two neighbouring solids. In rev-vdW-DF2's tests of this slab with Cl, CO and an adatom, a finer k-mesh than the energies' moved an energy of adsorption by up to 0.02 eV (1.4%), and more held layers by 0.11 eV (9.7%), where the percentages are of those energies' mean size.", "method": "Plane-wave PAW DFT. rev-vdW-DF2 made the structures and vibrations, from starts that learned potentials proposed, and r²SCAN+rVV10, optB88-vdW and RPBE are single points on those structures. optB88-vdW is close kin to rev-vdW-DF2, so their agreement shows little, and RPBE has no dispersion, so it binds large fragments too weakly. A star marks what is adsorbed. Each fragment is alone in its cell on a clean face, where a film that grows is crowded and rough. Energies are electronic, with no zero-point energy unless they say so. The slab is Pt48Si48, with its lowest 48 atoms held, in a cell of 1.58 nm² by 22.5 Å, with a dipole correction. Its k-mesh is 2×2 shifted for structures and 2×2 shifted for energies, which are extrapolated from a Gaussian smearing of 0.2 eV. Each energy had a search for lower electronic states. rev-vdW-DF2's also tested for a magnet, and the other methods have spin only where it found one. Free molecules and solids were relaxed in rev-vdW-DF2 too, in cells and meshes of their own, and each method has one cutoff for them and the slab. Atoms count as bonded within 1.22 times the sum of their covalent radii plus 0.1 Å, and hollows of different stacking aren't told apart. Wavenumbers are with the slab held still, so by the reduced mass the stretch of a bond to one of its atoms is too low, by up to about half where that atom is much the lighter.", "search": "The learned potential PET-MAD relaxed 40 starts, which were made by docking it at random sites. It then tried 16 changes to the lowest. Another learned potential relaxed 48 more starts. DFT relaxed 4 of the proposed structures.", "known_errors": ["Against 9 binding energies of H, O and small molecules on Ru, Rh and Ir, derived from measurements, the mean absolute error was 0.33 eV (29% of the mean size) in rev-vdW-DF2, 0.49 (43%) in r²SCAN+rVV10, 0.33 (29%) in optB88-vdW and 0.29 (25%) in RPBE. In rev-vdW-DF2, all of them were too strong. RPBE's error is mostly that of NH₃ and two alkanes, which it binds too weakly or not at all. In rev-vdW-DF2, 7 differences between them of over 0.2 eV (0.61 on average) were 25% off, and 100% had the right sign. So rev-vdW-DF2 missed our pass mark (0.2 eV and 25%, with differences under 50% off and 85% right in sign). Trends between faces are barely tested. No measured case had a halogen, a precursor or a large ligand, or was on Mo or a compound.", "No measured case had B, Si, P, a bare cluster or a C–C scission, and the error in an energy of formation grows with each atom.", "A random 75 early fragments were searched again, about three times as hard and from another seed. In rev-vdW-DF2 that found a state over 0.1 eV lower (3% of a mean formation energy) in 6 of them, by at most 0.8 eV. The larger ones among them had had about 50 to 65 starts on PET-MAD, where later ones have 112."], "formation_energy_eV": {"reaction": "2 PH3(g) → P2* + 3 H2(g)", "rev-vdW-DF2": -1.06, "r²SCAN+rVV10": -1.12, "optB88-vdW": -0.96, "RPBE": -0.44, "range": "0.68 eV, 76% of their mean size (0.16 eV without RPBE)", "signs": "agree"}, "formation_energy_per_atom_eV": {"rev-vdW-DF2": -0.53, "r²SCAN+rVV10": -0.56, "optB88-vdW": -0.48, "RPBE": -0.22}, "in_rev-vdW-DF2": {"bonded": "P to 1 Pt and 1 Si (×2)", "bonds_to_the_slab_Å": {"P1–Si(s)": [2.22], "P1–Pt(s)": [2.6], "P2–Si(s)": [2.22], "P2–Pt(s)": [2.53]}, "own_bonds_Å": {"P1–P2": 2.3}, "bader_charge_e": -0.82, "bader_charges_e": {"P1": -0.44, "P2": -0.38}, "work_function_eV": {"clean": 5.07, "with_it": 5.05}, "d_band_centre_of_the_bonded_atoms_when_clean_eV": -3.4, "largest_move_of_a_slab_atom_Å": 0.12, "wavenumbers_cm-1": "103 165 195 319 353 380", "poses_and_their_eV_above_it_on_the_structures_mesh": [["P to 1 Pt and 1 Si (×2)", 0.0], ["P to 1 Pt and 1 Si; P to 2 Pt and 1 Si", 0.04], ["P to 1 Pt and 1 Si (×2)", 0.08]], "structure_Å": "P1 0.00 0.00 1.51; P2 -2.22 0.56 1.37; Pt(s) -0.03 -0.85 -0.94; Si(s) 0.20 1.55 -0.06; Pt(s) -2.08 1.27 -1.05; Si(s) -2.30 -1.12 -0.07"}, "run_times": ["a search for a fragment's poses with the learned potential PET-MAD (98 atoms): 158 s on 16 vCPUs (Intel Xeon).", "relaxations with a learned potential, and not DFT (98 atoms): 5 s on one shared H100.", "rev-vdW-DF2 relaxation of a slab, 5 runs (96 to 98 atoms): 43 to 266 s each on 16 vCPUs (AMD EPYC, Intel Xeon).", "rev-vdW-DF2 single point on a slab, with a search for lower electronic states, 4 runs (96 to 98 atoms): 43 to 643 s each on 16 vCPUs (AMD EPYC, Intel Xeon).", "r²SCAN+rVV10 single point on a slab, with a search for lower electronic states, 2 runs (96 to 98 atoms): 204 to 428 s each on 16 vCPUs (AMD EPYC, Intel Xeon).", "optB88-vdW single point on a slab, with a search for lower electronic states, 2 runs (96 to 98 atoms): 41 to 54 s each on 16 vCPUs (AMD EPYC).", "RPBE single point on a slab, with a search for lower electronic states, 2 runs (96 to 98 atoms): 36 to 61 s each on 16 vCPUs (AMD EPYC, Intel Xeon).", "rev-vdW-DF2 force constants of an adsorbate by finite differences in the DFT code (98 atoms): 246 s on 16 vCPUs (AMD EPYC)."]}